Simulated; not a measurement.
{"formula": "K2Tl2IrO6", "space_group": "C2/m", "property": "orbital make-up of the electronic states", "method": {"name": "r²SCAN, with Löwdin's projections of the states", "program": "our DFT code", "known_error": "In our tests on 61 crystals, our DFT code and VASP agreed within 0.05 eV on a centre and 1 point on a share nine times in ten, but another choice of orbitals often changes a share by 10 to 60% of itself, and typically moves a centre by 0.1 eV, or by 0.3 for an early metal's d and 0.7 for a metal's p."}, "notes": ["Our DFT code projects the states on free atoms' orbitals, made orthogonal by Löwdin's method, and our own script averages over energy, so counts and shares are approximate.", "A shell's centre is the mean energy of the middle 80% of its filled states, over all its element's atoms, and its marks are the means around their 10% and 90% points. Its count includes its share of the bonds, so a formally empty shell has one too.", "What a shell has below the lowest energy that is counted, as in the 2s bands of N, O and F, is left out, so its count can be short.", "Energies are from the Fermi level, and states are counted down to −12 eV, or −17 for K 3p and Tl 6s. A shell may have gaps between its marks, so its centre is a mean and needn't be a level. Weight in a distant band can pull a mark far out, and the centre too.", "Densities of states are of both spins, and are converged to about 5%, except beside narrow peaks and in dips. Those at the Fermi level are averaged over about 0.1 eV, so beside a steep edge they take in its tail.", "The empty d shell of K isn't projected on, though those of Ca, Sr and Ba are. So the other atoms' figures take in part of that weight, and can read up to about a fifth higher than they would beside one of those three.", "The rest of the states lies in shells that aren't named, such as most elements' outer s, or in no orbital, as between the atoms. Most metals' empty p shells aren't projected on, so their neighbours' counts and shares take in part of that weight.", "These states are calculated without spin–orbit coupling, which would split Ir 5d and Tl 6p.", "The remaining notes are on the crystal's structure and ground state.", "Without a U, r²SCAN can turn an insulating oxide or halide with moments into a metal.", "The magnetic orders were compared without spin–orbit coupling, which is strong on Ir, and can change which is lowest.", "r²SCAN can give a metal moments that are too large, or that the real one lacks, and can choose the wrong order."], "caution": "The crystal's structure or ground state is in some doubt; see the notes after the results.", "structure": {"cell": {"a": 5.912, "b": 9.949, "c": 6.386, "beta": 108.29}, "sites": [["K", "4g", 0, 0.1721, 0], ["Tl", "4h", 0, 0.3363, 0.5], ["Ir", "2c", 0, 0, 0.5], ["O", "4i", 0.2209, 0, 0.3226], ["O", "8j", 0.2021, 0.1446, 0.6777]], "relaxed_in": "r²SCAN", "starting_structure": "a calculated one from the Alexandria database"}, "values": {"filled_shells": {"K 3p": {"electrons_per_atom": 5.9, "centre_eV": -13.77, "lower_mark_eV": -14.1, "upper_mark_eV": -13.6}, "Tl 6s": {"electrons_per_atom": 1.0, "centre_eV": -5.51, "lower_mark_eV": -7.3, "upper_mark_eV": -1.2}, "Tl 6p": {"electrons_per_atom": 0.7, "centre_eV": -4.25, "lower_mark_eV": -6.6, "upper_mark_eV": -1.4}, "Ir 5d": {"electrons_per_atom": 6.5, "centre_eV": -3.89, "lower_mark_eV": -6.6, "upper_mark_eV": -0.4}, "O 2p": {"electrons_per_atom": 4.9, "centre_eV": -3.63, "lower_mark_eV": -6.4, "upper_mark_eV": -1.7}}, "states_at_the_fermi_level_per_eV_per_atom": 0.25, "mean_states_per_eV_per_atom_in_ranges_from_the_fermi_level": {"−1.5 to 0 eV": 0.26, "−0.3 to 0 eV": 0.16, "0 to 0.3 eV": 0.28, "0 to 1.5 eV": 0.11}, "shares_at_the_fermi_level_percent": {"Ir 5d": 57, "O 2p": 35, "Tl 6p": 5, "Tl 6s": 1, "the rest": 2}, "states_at_the_fermi_level_per_eV_per_atom_of_its_element": {"Tl 6s": 0.017, "Tl 6p": 0.063, "Ir 5d": 1.56, "O 2p": 0.16}}, "ground_state": {"method": "r²SCAN", "program": "our DFT code", "energy_above_hull_meV_per_atom": 0, "magnetic_order": "ferromagnetic", "kind_of_order_is_decided_in_this_method": false}, "notes_on_the_results": {"notes": ["Within 1.5 eV of the Fermi level the density of states, per eV and atom and averaged over about 0.1 eV, is highest (0.59) at −0.50 eV. It stays above half of that from −0.62 to −0.33 eV. Unaveraged, it is under 0.002, as in a gap or a very light band, from about +0.38 to +0.68 eV.", "The remaining notes are on the crystal's structure and ground state.", "The magnetic order is undecided, since the lowest states are too close to rank with confidence.", "The ground state's Fermi level lies about 0.4 eV below a gap of about 0.3 eV, with 1 hole between them for every 11 atoms."]}, "run_times": {"this_property": ["Our DFT code, r²SCAN single point with density of states (11 atoms, 294 k-points, 2,156-point k-mesh for the density of states, spin-polarised): 1.8 min on 16 vCPUs (Intel Xeon)."]}}